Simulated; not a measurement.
{"formula": "FeNi3", "space_group": "Pm-3m", "property": "dilute substitutional solute", "of": {"solute": "Zr"}, "method": {"name": "r²SCAN supercell, relaxed in a fixed cell and corrected for its strain", "program": "dft", "known_error": "In pure non-magnetic metals, plain r²SCAN missed 22 measured heats of solution by 0.13 eV on average and up to 0.5, 32 changes of volume by 0.6 Å³ and up to 3.8, with transition metals' the worst, and 18 bindings with a vacancy by 0.07 eV and up to 0.2, and all three heats at saturation were 0.3 to 0.7 eV too high; no compound was checked; no magnet was checked in this functional."}, "notes": ["One atom of Zr took the place of one of Fe or Ni in a ferromagnetic supercell of 64 atoms that repeats every 9.9 Å, and the atoms were relaxed in the fixed cell. Each of two unlike sites was calculated.", "No site between the atoms was calculated. Each relaxation kept its starting symmetry, so a lower form with less would have been missed. Zero-point motion and the entropy of vibrations are left out.", "The remaining notes are on the crystal's structure and ground state.", "r²SCAN can give a metal moments that are too large, or that the real one lacks, and can choose the wrong order."], "caution": "Some of these results are doubtful; see the notes after them.", "structure": {"cell": {"a": 3.514}, "sites": [["Fe", "1a", 0, 0, 0], ["Ni", "3c", 0, 0.5, 0.5]], "relaxed_in": "r²SCAN", "starting_structure": "a measured one from the Crystallography Open Database"}, "values": {"replaces": "Fe", "heat_of_solution_from_its_element_eV": -0.77, "chemical_potential_of_the_replaced_atom_for_that_heat_from_its_element_eV": -0.51, "heat_of_solution_at_saturation_eV": 0.98, "change_of_volume_Å3_per_solute_atom": 8.9}, "ground_state": {"method": "r²SCAN", "program": "dft", "energy_above_hull_meV_per_atom": 0, "magnetic_order": "ferromagnetic"}, "notes_on_the_results": {"notes": ["Its heat of solution on Fe is −0.77 eV, counted from ω-Zr (space group P6/mmm, lower in r²SCAN than its usual form), so dissolving it gives off heat. That is for the growth of the host that favours the solute most, with a chemical potential, counted from the element at 0 K, of −0.51 eV for Fe, in equilibrium with solid FeNi₈ from Alexandria. It would be 0.74 eV on Ni, in the growth that favours each. At saturation the heat on Fe is 0.98 eV, with chemical potentials, counted from the elements at 0 K, of −1.49 eV for Zr and −0.24 eV for Fe, in equilibrium with solid ZrNi₃ from the Materials Project. The higher that is, the less dissolves.", "Relaxing moves the nearest atoms: 12 Ni by 0.08 Å outwards on average. By the cell's stress and the host's bulk modulus, each atom of Zr would swell the crystal by 8.9 Å³, or 82% of a mean atom's volume. For the fixed cell's strain, 0.05 eV has been taken off its energy there. For so large a misfit, larger cells changed the heats by up to 0.2 eV in our tests. The Zr has next to no moment. It changes the crystal's net moment by −4.97 μB."]}, "run_times": {"this_property": ["Choice of a supercell: 2 s on 16 vCPUs (Intel Xeon).", "r²SCAN single point, 3 runs (4 atoms, 3,456 k-points, spin-polarised): 9 to 12 s each on 4 vCPUs (AMD EPYC), summing to 31 s.", "r²SCAN single point, 6 runs (64 atoms, spin-polarised): from 31 s (3×3×3 k-mesh) to 3.8 min (6×6×6 k-mesh) on 16 vCPUs (AMD EPYC), summing to 8.2 min.", "r²SCAN relaxation in a fixed cell, 4 runs (64 atoms, 3×3×3 k-mesh, spin-polarised): from 41 s (4 steps) to 75 s (5 steps) on 16 vCPUs (AMD EPYC), summing to 3.8 min.", "Together these used 3.2 vCPU-hours.", "Its runs, timed or not, include those on the perfect crystal, but not any shared ones behind its elements' energies and its competing phases."]}}